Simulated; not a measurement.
{"formula": "MoPd4Pt4", "space_group": "I4/mmm", "property": "Bader charges", "method": {"name": "r²SCAN, with Bader's analysis of the density", "program": "our DFT code", "known_error": "In our tests on over 100 crystals, our DFT code's and VASP's mean charges of an element differed by 0.01 e in the median, and by about 0.3 e at most, in perchlorates, where our DFT code's match a calculation with all the electrons."}, "notes": ["A Bader charge is not an oxidation state: in a salt it's usually smaller, and in an alloy it also counts how the atoms share the space.", "Our own script averages the atoms' charges, and gives any maximum of the density on a bond between two like atoms of a non-metal or metalloid to those atoms.", "Electrons between the atoms, as in an electride, count as an atom's unless the density has a maximum there.", "The values leave out spin–orbit coupling."], "structure": {"cell": {"a": 8.314, "c": 3.926}, "sites": [["Mo", "2a", 0, 0, 0], ["Pd", "8i", 0.3294, 0, 0], ["Pt", "8h", 0.3379, 0.3379, 0]], "relaxed_in": "r²SCAN", "starting_structure": "a calculated one from the Alexandria database"}, "values": {"mean_charges_e": {"Mo": 1.31, "Pd": -0.01, "Pt": -0.32}, "mean_basin_volumes_Å3": {"Mo": 12.2, "Pd": 14.5, "Pt": 16.4}}, "ground_state": {"method": "r²SCAN", "program": "our DFT code", "energy_above_hull_meV_per_atom": 0, "magnetic_order": "none"}, "repeats": [{"of": "Bader's analysis", "report": ["The program critic2 divided VASP's r²SCAN density of our DFT code's structure among the atoms by Bader's method.", "Bader charges, in e, as each element's mean: Mo +1.30, Pd −0.01 and Pt −0.31."]}], "run_times": {"this_property": ["Our DFT code, r²SCAN single point with Bader charges (9 atoms, 648 k-points): 33 s on 4 vCPUs (Intel Xeon)."]}}